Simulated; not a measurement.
{"formula": "Co5PtAl6", "space_group": "Cmmm", "property": "electric field gradients and quadrupole couplings", "method": {"name": "r²SCAN", "program": "dft", "known_error": "These runs use the DFT code's usual PAW data, as the ground state did."}, "notes": ["The gradients are for atoms at rest. Vzz is the tensor's principal value of largest size. A coupling is the size of eQVzz/h, for the isotope's tabulated quadrupole moment Q (Stone, IAEA, INDC(NDS)-0833, 2021). A site's number counts its element's sites in the structure's order.", "Spin–orbit coupling is left out, which can move the gradients at and beside Pt. In our tests it moved some heavy elements' by next to nothing, and Bi's in Bi₂Se₃ by over half.", "We haven't compared a gradient at Pt with measurement, so the known error doesn't cover it.", "The gradients are those of the magnetic state, whose order, uneven filling of the orbitals or slight distortion can give a site a gradient or an asymmetry that the structure's symmetry forbids. Where it makes a site's atoms differ, the largest is given. An NQR line leaves out the hyperfine field of that order, which would split it.", "The remaining notes are on the crystal's structure and ground state.", "r²SCAN puts the magnetic metals Cr, Fe and Co too low in energy beside many of their compounds, so one that has been made can seem unstable, most of all where that element is among its competing phases.", "r²SCAN can give a metal moments that are too large, or that the real one lacks, and can choose the wrong order."], "caution": "Some of these results are doubtful; see the notes after them.", "structure": {"cell": {"a": 4.1, "b": 12.299, "c": 5.703}, "sites": [["Co", "2a", 0, 0, 0], ["Co", "4i", 0, 0.334, 0], ["Co", "4j", 0, 0.3347, 0.5], ["Pt", "2d", 0, 0, 0.5], ["Al", "4l", 0, 0.5, 0.236], ["Al", "8n", 0, 0.1716, 0.2436]], "relaxed_in": "r²SCAN", "starting_structure": "a calculated one from the Alexandria database"}, "values": {"sites": {"Co1": {"Vzz_1e21_V_per_m2": 0.44, "asymmetry": 0.1, "isotope": "59Co", "quadrupole_coupling_size_MHz": 4.46, "highest_NQR_line_MHz": 0.955}, "Co2": {"Vzz_1e21_V_per_m2": -0.69, "asymmetry": 0.1, "isotope": "59Co", "quadrupole_coupling_size_MHz": 7.04, "highest_NQR_line_MHz": 1.51}, "Co3": {"Vzz_1e21_V_per_m2": -1.21, "asymmetry": 0.07, "isotope": "59Co", "quadrupole_coupling_size_MHz": 12.3, "highest_NQR_line_MHz": 2.64}, "Pt": {"Vzz_1e21_V_per_m2": -2.01, "asymmetry": 0.85, "Vzz_axis": "along c"}, "Al1": {"Vzz_1e21_V_per_m2": -0.05, "asymmetry": 0.32, "isotope": "27Al", "quadrupole_coupling_size_MHz": 0.178, "highest_NQR_line_MHz": 0.052}, "Al2": {"Vzz_1e21_V_per_m2": 0.23, "asymmetry": 0.0, "isotope": "27Al", "quadrupole_coupling_size_MHz": 0.83, "highest_NQR_line_MHz": 0.249}}}, "ground_state": {"method": "r²SCAN", "program": "dft", "energy_above_hull_meV_per_atom": 6, "magnetic_order": "ferrimagnetic", "kind_of_order_is_decided_in_this_method": false}, "notes_on_the_results": {"notes": ["By Löwdin's projections in the DFT code, Pt's d orbitals hold 9.03 electrons, and dxy + dx²−y² − (dxz + dyz)/2 − dz² is 0.00, with z along the axis of Vzz. These counts move charge from anions to cations, so they compare only between sites with like neighbours, and to about 0.03 electron. A positive imbalance makes Vzz more positive, but uneven p orbitals, which aren't counted, often outweigh it.", "The gradient at Pt is what is left of large parts that cancel.", "At Co1, Co2, Co3, Al1 and Al2, a coarser mesh of k-points may change the gradient by up to a quarter, or by 0.04 × 10²¹ V/m² where it is small.", "Where the asymmetry is near 1, Vzz's sign and axis say little."]}, "run_times": {"this_property": ["r²SCAN single point with electric field gradients (12 atoms, 1,344 k-points, spin-polarised): 81 s on 16 vCPUs (Intel Xeon).", "r²SCAN single point with electric field gradients on a coarser k-mesh as a check (12 atoms, 576 k-points, spin-polarised): 1.8 min on 4 vCPUs (Intel Xeon).", "r²SCAN single point (12 atoms, 576 k-points, spin-polarised): 39 s on 16 vCPUs (AMD EPYC).", "Together these used 39 vCPU-minutes."]}}